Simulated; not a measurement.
{"formula": "Sr2Cu(OH)6", "space_group": "P2_1/c", "property": "effective masses", "method": {"name": "r²SCAN without spin–orbit coupling or phonons, as the bare bands' conductivity masses, averaged over each edge's carriers at 300 K", "program": "The DFT code and BoltzTraP2 26.3.1", "known_error": "We have no test on magnets or on bands as narrow as its electrons' and holes', whose masses depend strongly on the functional, and whose real carriers often hop as small polarons."}, "notes": ["A carrier's mass is the harmonic mean over directions.", "The distance to the next band is the least at one k-point, among the states within 0.1 eV of the edge.", "The moments are held in their order, which a real crystal may have lost at 300 K. Another order, even of nearly the same energy, can halve or double a heavy mass.", "Values are capped at 50 mₑ. A heavier mass is only rough, and the interpolation's noise can make it far too light.", "Coordinates of k are in the reciprocal axes of the conventional cell.", "The remaining notes are on the crystal's structure and ground state.", "r²SCAN can choose the wrong magnetic order, or give one to a crystal that really has none."], "caution": "Some of these results are doubtful; see the notes after them.", "values": {"electron_mass_mₑ": "over 50", "electron_masses_by_direction_mₑ": {"along b": 32, "at 6° from the normal to the ab plane": "over 50", "at 6° from a": "over 50"}, "electron_density_of_states_mass_mₑ": 21, "effective_density_of_conduction_states_at_300_K_per_cm3": 2.3e+21, "conduction_bottom_at": "zone-boundary point k = (0, 0.5, 0)", "distance_to_the_next_conduction_band_of_its_spin_eV": 2.0, "hole_mass_mₑ": 18, "hole_masses_by_direction_mₑ": {"at 22° from the normal to the bc plane": 13, "along b": 18, "at 2° from [10−1]": 31}, "hole_density_of_states_mass_mₑ": 14, "effective_density_of_valence_states_at_300_K_per_cm3": 1.3e+21, "valence_top_at": "Γ", "distance_to_the_next_valence_band_of_its_spin_eV": 0.24}, "structure": {"cell": {"a": 5.749, "b": 6.198, "c": 9.673, "beta": 124.34}, "sites": [["Sr", "4e", 0.2888, 0.076, 0.7486], ["Cu", "2a", 0, 0, 0], ["O", "4e", 0.1268, 0.0327, 0.2347], ["O", "4e", 0.1985, 0.7245, 0.0463], ["O", "4e", 0.4434, 0.2374, 0.0648], ["H", "4e", 0.2707, 0.5777, 0.7998], ["H", "4e", 0.2864, 0.7258, -0.0156], ["H", "4e", 0.3174, 0.1651, 0.4748]], "relaxed_in": "r²SCAN", "starting_structure": "a measured one from the Crystallography Open Database"}, "ground_state": {"method": "r²SCAN", "program": "dft", "energy_above_hull_meV_per_atom": 0, "magnetic_order": "antiferromagnetic", "kind_of_order_is_decided_in_this_method": false}, "notes_on_the_results": {"notes": ["Electrons, whose edge lies at the zone-boundary point k = (0, 0.5, 0): 32.0 mₑ along b, 150 at 6° from the normal to the ab plane and 480 at 6° from a, with a harmonic mean of 75. Their density-of-states mass, with all bands and valleys, is 20.5 mₑ. At the edge's own wavevector, the next band of its spin lies 3.63 eV higher. Among the states within 0.1 eV of the edge, that vertical distance falls to about 2.00 eV.", "The gap of these bands, 1.97 eV, is well under HSE06's, 4.39, but HSE06 can overstate the gaps of such compounds, so either may be the nearer.", "The remaining notes are on the crystal's structure and ground state.", "The magnetic order is undecided, since the lowest states are too close to rank with confidence.", "The gap depends on the order: in r²SCAN and on the same k-points, another state, with a net moment of 1.0 μB per formula unit, has a gap that is 0.14 eV narrower.", "Without a U, the gap in r²SCAN of a compound with moments on an open d shell can be several times too narrow."]}, "run_times": {"this_property": ["r²SCAN single point with band energies, 4 runs (30 atoms, 140 k-points, spin-polarised): from 36 s (bands at 101 k-points) to 67 s (bands at 320 k-points) on 16 vCPUs (AMD EPYC), summing to 3.5 min.", "BoltzTraP2, band interpolation and Boltzmann transport (30 atoms, 6 bands, 364 irreducible k-points): 6 s on 4 vCPUs (AMD EPYC).", "Together these used 57 vCPU-minutes."]}}